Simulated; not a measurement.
{"step": "As–H + H′₂ → As–H′ + HH′", "site": "a dangling bond on As, backed by one Al, one Ga and one In", "place": "1.0 Å into the In₀.₅Ga₀.₅As from interface 2, the lower As-terminated (001) face of In₀.₅Ga₀.₅As under Al₂O₃", "stack": "Al₂O₃ on As-terminated In₀.₅Ga₀.₅As(001)", "series": ["a molecule that takes the H off one passivated site (at H107, a dangling bond on As, backed by one Al, one Ga and one In) in a stack of Al₂O₃ on As-terminated In₀.₅Ga₀.₅As(001), by the molecule", "the step X–H + H′₂ → X–H′ + HH′ (X is the site's own atom), at the dangling bonds in a stack of Al₂O₃ on As-terminated In₀.₅Ga₀.₅As(001)"], "model": "The clean cell has 247 atoms and is 11.8 × 11.7 Å in the plane. It repeats 20 Å of In₀.₅Ga₀.₅As and 12 Å of amorphous Al₂O₃, with no vacuum. The cell is a periodic stack of 20 Å of In₀.₅Ga₀.₅As(001), at its own r²SCAN lattice in the plane, and 12 Å of amorphous Al₂O₃, of about 3.2 g/cm³. The alloy is ordered, with In and Ga in alternate planes that are normal to the interface. The channel's two faces have 13 As–Al and 4 As–H bonds, and 4 As–As between their own atoms. The film has just enough oxygen to close every shell. The learned potentials NEP89 and PET-MAD melted the film and cooled it over about 110 ps, with restraints that kept the faces' chosen bonds, the layers and a small dipole, and kept it from crystallising. It was chosen from several such quenches for a clean gap and a weak field in the channel, in r²SCAN. r²SCAN made and undid 12 defects in it, to let it settle, and relaxed its atoms and its period. A real interface has many local structures, and this is only one model. Its faces' As was allowed to bond to the film's metal but not to O, which sets a large dipole. Seven As atoms there are threefold. In HSE06 the film's bands, and probably its defects' levels with them, lie 1.7 eV lower against the channel than on a cation-terminated (001) face, and the barrier for electrons is 1.1 eV in place of 2.8. Measured barriers are nearer the latter.", "method": "Plane-wave PAW DFT in our DFT code, with waves that fade out about a cutoff of 510 eV and end at 561, the one k-point (¼, ¼, ¼) and 0.01 eV of Gaussian smearing. A model of springs sketched routes for this step, with its possible partners and the sides from which they meet. PET-MAD and another learned potential followed those, and proposed 2 routes. The meta-GGA r²SCAN took a single point at each one's top, and relaxed the ends of each, with all atoms free in a fixed lattice. It ran a climbing-image nudged elastic band of five inner images on 2 of them, and the one with about the lowest top is given, with a preference for the named bonds and for low ends. That path dipped under an end, so it was run again from the dip. The screened hybrid HSE06 then relaxed that route's ends and band again. The values in the double range-separated hybrid HISS are single points on HSE06's structures. The values in r²SCAN+rVV10 and the GGA RPBE are single points on r²SCAN's structures. The periodic images of each stage's fitted dipole are removed by this study's own model of layered dielectrics. Every functional's start, top and end were solved with a search for lower electronic states. This is one step at one site of one model, and another mechanism can be lower. The energies have no vibrations, tunnelling or temperature.", "known_errors": "Against 10 measured activation energies of H₂'s reaction with dangling bonds and of the H's loss, with zero-point terms, HSE06 was 0.35 eV off on average (16% of their size). That missed our marks, but beat predicting no change between like cases. The others' mean misses were: HISS 0.36 eV (17%), r²SCAN 0.39 eV (18%). At the Si and Ge of a channel, its barriers counted from H₂ in the gas were on average 0.33 eV too low (21%), and its energies to free an H atom 0.48 eV too high (18%). Some of the measured barriers count from H₂ dissolved in the oxide, which could move that first error by 0.1 eV (6%) either way. Those are all in Si, SiGe, SiC or SiO₂, and no other material's, passivant's or step's energy was checked. In 162 cases drawn at random, a wider search from another seed found a top over 0.1 eV lower in r²SCAN for 11, by up to 1.05 eV (65% of its barrier). In 124 cases, VASP's r²SCAN barrier on the same structures differed by 0.01 eV on average (0.9%).", "notes": ["In HSE06 and r²SCAN the program warned that an end may lie above its minimum, which would make the barrier from it too low.", "In HSE06 the path passes a well of at least 1.06 eV, so it is more than one step, and only one of its tops was climbed.", "In HSE06 the path dips at least 0.22 eV under its end on that side of the top, so the barrier from that dip is higher.", "In r²SCAN the path passes a well of at least 0.68 eV, so it is more than one step, and only one of its tops was climbed.", "In HSE06, HISS, r²SCAN, r²SCAN+rVV10 and RPBE the top has spin or a change of bonds elsewhere in the stack. Its energy then depends on this thin cell, so no barrier or reaction energy uses it."], "conventions": "The reaction energy is the end's less the start's. Each is this route's own local minimum, with the reactants or the products side by side, and their lowest form can lie well under it. Atoms keep their numbers in the clean stack, but for added ones and the site's own H, which follow those, and z runs across the layers. Each near atom is given in one periodic image, so a bond may cross the cell's edge. An IAO charge is an atom's charge in our DFT code's intrinsic atomic orbitals.", "bonds_in_HSE06": {"broken": ["As2–H248", "H249–H250"], "formed": ["As2–H249", "H248–H250"]}, "reaction_energy_eV": {"HSE06": 0.0, "HISS": 0.0, "r²SCAN": 0.0, "r²SCAN+rVV10": 0.0, "RPBE": 0.0}, "eV over the neutral passivated site alone and H₂ in the gas": {"start": {"HSE06": 0.33, "HISS": 0.28, "r²SCAN": 0.28, "r²SCAN+rVV10": 0.18, "RPBE": 0.63}, "end": {"HSE06": 0.33, "HISS": 0.28, "r²SCAN": 0.28, "r²SCAN+rVV10": 0.18, "RPBE": 0.63}}, "agreement_of_the_functionals": {"all_give_the_reaction_energy_one_sign": true}, "paths": {"HSE06": {"distance_along_it_angstrom": [0.0, 3.43, 6.46, 9.19, 11.78, 15.63, 18.5], "uncorrected_energy_eV": [0.0, 0.8, 1.16, -0.22, 0.84, 0.61, 0.0], "lengths_angstrom": {"As2–H248": [1.52, 1.51, 1.57, 3.32, 3.28, 2.91, 3.17], "As2–H249": [3.18, 2.84, 3.24, 3.25, 1.52, 1.51, 1.52], "H248–H250": [2.83, 2.13, 2.28, 2.77, 0.77, 0.75, 0.75], "H249–H250": [0.75, 0.75, 0.99, 2.03, 1.86, 2.21, 2.83]}}, "r²SCAN": {"distance_along_it_angstrom": [0.0, 2.98, 5.93, 7.62, 9.79, 13.43, 16.13], "uncorrected_energy_eV": [0.0, 0.6, 1.07, -0.04, 0.64, 0.43, 0.0], "lengths_angstrom": {"As2–H248": [1.52, 1.51, 1.76, 3.22, 2.89, 3.18, 3.19], "As2–H249": [3.19, 2.93, 2.94, 2.47, 1.51, 1.52, 1.52], "H248–H250": [2.83, 2.2, 1.95, 1.87, 0.75, 0.75, 0.75], "H249–H250": [0.75, 0.75, 0.93, 2.17, 2.16, 2.53, 2.83]}}}, "hydrogen's_vibrations_in_r²SCAN": {"moving_atoms_with_all_others_held": ["H248", "H249", "H250"], "harmonic_modes_per_cm": {"start": [270, 325, 414, 483, 528, 572, 656, 2118, 4237], "top": ["853i", 523, 613, 767, 942, 1035, 1130, 1205, 1804], "end": [270, 326, 413, 483, 528, 572, 656, 2119, 4236]}, "zero_point_energy_to_add_eV": {"barrier": {"H": -0.098, "D": -0.069}, "reverse_barrier": {"H": -0.098, "D": -0.069}, "reaction_energy": {"H": 0.0, "D": 0.0}}}, "electrons_in_HSE06": {"gap of In₀.₅Ga₀.₅As, eV": 0.52, "start": {"iao_charges": {"H248": 0.0, "H249": 0.0, "H250": 0.03, "As2": -0.11}}, "top": {"iao_charges": {"H248": -0.01, "H249": -0.17, "H250": 0.08, "As2": -0.18}}, "end": {"iao_charges": {"H248": 0.0, "H249": 0.0, "H250": 0.03, "As2": -0.11}}}, "ends_in_HSE06": {"start": [{"atom": "H248", "bonds_angstrom": {"As2": 1.521}}, {"atom": "H249", "bonds_angstrom": {"H250": 0.752}}, {"atom": "H250", "bonds_angstrom": {"H249": 0.752}}, {"atom": "As2", "bonds_angstrom": {"H248": 1.521, "Ga12": 2.491, "Al188": 2.579, "In13": 2.8}, "bond_angles_degrees": [86.7, 88.3, 93.7, 103.3, 123.9, 132.8]}], "end": [{"atom": "H248", "bonds_angstrom": {"H250": 0.752}}, {"atom": "H249", "bonds_angstrom": {"As2": 1.522}}, {"atom": "H250", "bonds_angstrom": {"H248": 0.752}}, {"atom": "As2", "bonds_angstrom": {"H249": 1.522, "Ga12": 2.491, "Al188": 2.579, "In13": 2.801}, "bond_angles_degrees": [86.7, 88.3, 93.6, 103.3, 123.9, 132.8]}]}, "near_atoms_in_HSE06_angstrom": {"start": {"H250": [1.87, -1.8, 0.45], "H249": [1.32, -1.29, 0.44], "As7": [2.24, 1.25, 0.85], "H248": [-0.72, -0.76, 0.92], "O175": [-0.04, -1.99, -1.54], "Al188": [-1.82, -1.19, -1.74], "O176": [1.15, 0.51, -2.24], "In15": [-0.12, 2.21, 2.11], "Al142": [1.32, -1.22, -2.35], "O163": [-1.6, 0.45, -2.46], "Al111": [3.02, 0.79, -1.59], "As2": [-1.79, -1.82, 0.76], "O227": [3.04, -1.16, -1.95], "Ga16": [3.13, -0.54, 2.47], "Al115": [0.22, -3.72, -1.01], "As20": [-1.72, 0.68, 3.74], "Ga12": [-3.29, -0.8, 2.47], "In13": [-0.19, -3.56, 2.26], "O231": [-3.75, -0.79, -2.0], "As21": [1.49, -2.09, 3.69], "O112": [1.46, -4.04, -2.27], "As5": [2.0, -4.5, 0.8], "As6": [4.76, -1.65, 0.98]}, "top, those over 0.1 Å from the start": {"H250": [0.0, 0.0, 0.0], "H249": [-0.93, -0.04, -0.34], "As7": [1.65, 0.49, 0.67], "H248": [-1.79, -1.4, 0.17], "Al188": [-1.71, -1.06, -1.71], "O176": [1.17, 0.48, -2.4], "In15": [0.01, 2.11, 2.04], "O163": [-1.59, 0.46, -2.67], "As2": [-2.29, -2.72, 0.85], "Ga16": [2.95, -0.75, 2.34], "As20": [-1.64, 0.59, 3.68], "Ga12": [-3.18, -1.01, 2.49], "As21": [1.51, -2.24, 3.77], "As5": [2.11, -4.38, 0.78]}, "end, those over 0.1 Å from the start": {"H249": [-0.7, -0.77, 0.93], "H248": [1.33, -1.31, 0.44]}}, "other_routes_in_r²SCAN": ["Its top lies 1.61 eV over the given one's."], "run_times": ["r²SCAN relaxation in our DFT code (247 atoms): 162 s on 16 vCPUs (AMD EPYC).", "r²SCAN single point with a search for lower states in our DFT code, 2 runs (247 to 249 atoms): 108 to 145 s each on 32 vCPUs (AMD EPYC).", "sketches of the reaction's routes from a model of springs: 6 s on 2 vCPUs (AMD EPYC).", "searches for saddles and their ends with a learned potential, and not DFT (249 atoms): 125 s on one shared H100.", "r²SCAN single point in our DFT code, 2 runs (249 atoms): 128 to 135 s each on 16 vCPUs (Intel Xeon).", "r²SCAN relaxation of a reaction's end in our DFT code, 2 runs (249 atoms): 223 to 435 s each on 16 vCPUs (Intel Xeon).", "search of the reaction's routes with the learned potential PET-MAD (249 atoms): 1,081 s on 16 vCPUs (AMD EPYC).", "r²SCAN relaxation of a reaction's end in our DFT code, 4 runs (249 atoms): 13 to 19 s each on one H100.", "r²SCAN elastic band in our DFT code, 3 runs (249 atoms): 78 to 225 s each on one H100.", "r²SCAN single point with a search for lower states in our DFT code, 2 runs (249 atoms): 15 to 17 s each on one H100.", "HSE06 relaxation in our DFT code (247 atoms): 280 s on 32 vCPUs (AMD EPYC).", "HSE06 single point with a search for lower states in our DFT code (247 atoms): 54 s on one H200.", "HSE06 relaxation of a reaction's end in our DFT code, 2 runs (249 atoms): 20 to 29 s each on one H100.", "HSE06 elastic band in our DFT code (249 atoms): 498 s on one H100.", "HSE06 single point with a search for lower states in our DFT code, 3 runs (249 atoms): 58 to 63 s each on one H100.", "HISS single point with a search for lower states in our DFT code, 3 runs (249 atoms): 71 to 86 s each on one H100.", "HISS single point with a search for lower states in our DFT code (247 atoms): 81 s on one H200.", "RPBE single point with a search for lower states in our DFT code, 4 runs (247 to 249 atoms): 77 to 123 s each on 32 vCPUs (AMD EPYC).", "r²SCAN+rVV10 single point with a search for lower states in our DFT code, 3 runs (249 atoms): 14 to 18 s each on one H100.", "r²SCAN+rVV10 single point with a search for lower states in our DFT code (247 atoms): 88 s on 32 vCPUs (AMD EPYC).", "r²SCAN displacements of hydrogen in our DFT code, 3 runs (249 atoms): 724 to 2,375 s each on 16 vCPUs (AMD EPYC, Intel Xeon)."]}